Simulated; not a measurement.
{"formula": "K3Pu2TiS6", "space_group": "C2/m", "property": "Bader charges", "method": {"name": "r²SCAN, with Bader's analysis of the density", "program": "our DFT code", "known_error": "In our tests on over 100 crystals, our DFT code's and VASP's mean charges of an element differed by 0.01 e in the median, and by about 0.3 e at most, in perchlorates, where our DFT code's match a calculation with all the electrons."}, "notes": ["A Bader charge is not an oxidation state: in a salt it's usually smaller, and in an alloy it also counts how the atoms share the space.", "Our own script averages the atoms' charges, and gives any maximum of the density on a bond between two like atoms of a non-metal or metalloid to those atoms.", "The values leave out spin–orbit coupling.", "The remaining notes are on the crystal's structure and ground state.", "A partly filled 5f shell has several states in r²SCAN, and a calculation can end in one that is up to 0.1 eV per atom above the lowest, with another gap and another ranking of the magnetic orders.", "r²SCAN puts the filled 5f levels of plutonium too high and the empty ones too low, so the real gap may be much wider than r²SCAN's.", "The ground state's two gaps alone don't show whether spin–orbit coupling has inverted the bands.", "With spin–orbit coupling a gap in r²SCAN is usually too narrow, unless the bands are inverted, so it needn't be nearer the real one than the gap without.", "r²SCAN can choose the wrong magnetic order, or give one to a crystal that really has none."], "caution": "The crystal's structure or ground state is in some doubt; see the notes after the results.", "structure": {"cell": {"a": 6.924, "b": 12.059, "c": 7.65, "beta": 107.89}, "sites": [["K", "2a", 0, 0, 0], ["K", "4g", 0, 0.3308, 0], ["Pu", "4h", 0, 0.1654, 0.5], ["Ti", "2d", 0, 0.5, 0.5], ["S", "4i", 0.2547, 0, 0.7], ["S", "8j", 0.2196, 0.3458, 0.6972]], "relaxed_in": "r²SCAN", "starting_structure": "a calculated one from the Alexandria database"}, "values": {"mean_charges_e": {"K": 0.8, "Pu": 1.81, "Ti": 1.74, "S": -1.3}, "mean_basin_volumes_Å3": {"K": 21.1, "Pu": 20.7, "Ti": 10.7, "S": 31.4}}, "ground_state": {"method": "r²SCAN", "program": "our DFT code", "energy_above_hull_meV_per_atom": 39, "magnetic_order": "ferromagnetic", "kind_of_order_is_decided_in_this_method": false}, "notes_on_the_results": {"notes": ["The remaining notes are on the crystal's structure and ground state.", "The ground state's moments on plutonium are the spins alone, without the orbital moments that spin–orbit coupling brings. The real moments on plutonium, and their order, may be quite different, or they may vanish.", "The magnetic order is undecided, since an order that lay near or below parallel spins in rougher runs has no final run on this structure.", "A distortion to a lower symmetry strains the crystal by up to 0.6% and shifts atoms by up to 0.05 Å, which is averaged out in the structure that is given."]}, "run_times": {"this_property": ["Our DFT code, r²SCAN single point with Bader charges (48 atoms, 48 k-points, spin-polarised): 23 min on 16 vCPUs (Intel Xeon)."]}}